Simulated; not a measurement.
{"formula": "Na2TlPuI6", "space_group": "R3", "property": "magnetic ground state among collinear orders", "method": {"name": "r²SCAN+rVV10", "program": "dft", "known_error": "On compounds of Ce, Yb and the actinides in our tests, it told rightly whether a magnet has a net moment or is an antiferromagnet in 29 of 41, and gave moments to 30 of 43 that have no magnetic order."}, "notes": ["The moments are spins alone, and a site's is that within a sphere whose radius is about 0.4 of its atom's shortest bond.", "The values with spin–orbit coupling rest on a further run, with no atom moved and the spins started along c. All the others leave it out. A small change in an actinide's spin doesn't show that the coupling matters little.", "A partly filled 5f shell has several states in r²SCAN, and a calculation can end in one that is up to 0.1 eV per atom above the lowest, with another gap and another ranking of the magnetic orders.", "The moments on plutonium are the spins alone, without the orbital moment, which opposes the spin and is usually as large or larger. The real moments on plutonium, and their order, may be quite different, or they may vanish. With five 5f electrons plutonium's real moment is about 1 μB at most, and with six it is zero, so a larger spin here doesn't mean a larger real moment.", "r²SCAN puts the filled 5f levels of plutonium too high and the empty ones too low, so the real gap may be much wider than r²SCAN's, as it was by 1.5 to 2 eV in our tests of three dioxides.", "With spin–orbit coupling a gap in r²SCAN+rVV10 is usually too narrow, so it needn't be nearer the real one than the gap without."], "caution": "Some of these results are doubtful; see the notes after them.", "values": {"magnetic_order": "ferromagnetic", "kind_of_order_is_decided_in_this_method": false, "net_moment_μB_per_formula_unit": 5.0, "magnetisation_T": 0.14, "site_moments_μB": {"Pu": 4.93}, "with_spin_orbit": {"sizes_of_spin_moments_μB": {"Pu": 4.76}, "net_spin_moment_μB_per_formula_unit": 4.87}, "without_it_on_the_same_k_points": {"sizes_of_spin_moments_μB": {"Pu": 4.93}, "net_spin_moment_μB_per_formula_unit": 5.0}, "list_of_orders_from_another_structure_or_filling": [{"order": "spins opposed in 2/3 of the Pu–Pu pairs at 7.94 Å and 1/3 at 8.78 Å", "energy_meV_per_magnetic_atom": -27}, {"order": "spins opposed in 2/3 of the Pu–Pu pairs at 7.94 Å and 2/3 at 8.78 Å", "energy_meV_per_magnetic_atom": -27}, {"order": "parallel spins", "energy_meV_per_magnetic_atom": 0}, {"order": "spins opposed in none of the Pu–Pu pairs at 7.94 Å and all at 8.78 Å", "energy_meV_per_magnetic_atom": 0.3}]}, "structure": {"cell": {"a": 7.993, "c": 22.172}, "sites": [["Na", "3a", 0, 0, 0], ["Na", "3a", 0, 0, 0.487], ["Tl", "3a", 0, 0, 0.1853], ["Pu", "3a", 0, 0, 0.6724], ["I", "9b", 0.0036, 0.3408, 0.4141], ["I", "9b", 0.011, 0.625, 0.2513]], "relaxed_in": "r²SCAN+rVV10", "starting_structure": "a calculated one from the Alexandria database"}, "ground_state": {"method": "r²SCAN+rVV10", "program": "dft", "energy_above_hull_meV_per_atom": 28}, "notes_on_the_results": {"notes": ["By their coarse meshes of k-points, the list's energies can be several meV off.", "The magnetic order is undecided, since the lowest states are too close to rank with confidence. One of them has opposed spins and no net moment, and the values are for another.", "This is the lowest state found from four collinear starts. The list's distances and energies, per Pu, are from rougher runs with fewer k-points, on the structure to which parallel spins first relaxed. With the two compared states relaxed and with the full k-points, the best other state lies 0.2 meV per Pu higher.", "Parallel spins gain 34 meV per Pu by a distortion that changes the crystal's symmetry, to which an opposed order led, and the comparison allows for that. Much of that gain may come from another filling of the f orbitals, and not from the atoms' moves.", "A distortion to a lower symmetry shifts atoms by up to 0.03 Å, which is averaged out in the structure that is given.", "The list is from before parallel spins gained 34 meV per Pu, so its differences hold much of that gain, and aren't couplings of the spins."]}}